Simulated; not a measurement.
{"formula": "In3AsSe3", "space_group": "Cm", "property": "point defect", "of": {"defect": "S on Se's site", "site": ["Se", "2a", 0.9121, 0, 0.2988]}, "method": {"name": "r²SCAN+rVV10 supercell at one k-point, searched from several starting structures in PBEsol, corrected for its size, and set against HSE06's band edges", "program": "VASP 6.6.1, with our DFT code for the band edges and the permittivity, and pydefect 0.10.1 for the correction", "known_error": "This sort of defect wasn't checked systematically, but donors' levels deeper than 0.1 eV were 0.4 eV from measured ones on average, and anion vacancies' 0.6 eV; formation energies were 0.5 eV off for Schottky and Frenkel pairs, nearly all in halides, and a like calculation of neutral oxygen vacancies was 0.8 eV off."}, "notes": ["An electron that might trap itself beside it wasn't sought. Only the nearest neighbours are listed, so longer bonds may be left out."], "caution": "Some of these results are doubtful; see the notes after them.", "values": {"stable_charges": null, "transition_levels": null, "formation_energy_with_fermi_level_at_valence_band_top_eV": null, "formation_energy_with_fermi_level_in_mid_gap_eV": null}, "structure": {"cell": {"a": 13.842, "b": 4.151, "c": 7.222, "beta": 100.05}, "sites": [["In", "2a", 0, 0, 0], ["In", "2a", 0.2285, 0, 0.7639], ["In", "2a", 0.488, 0, 0.4961], ["As", "2a", 0.4215, 0, 0.8107], ["Se", "2a", 0.1847, 0, 0.0887], ["Se", "2a", 0.6791, 0, 0.5337], ["Se", "2a", 0.9121, 0, 0.2988]], "relaxed_in": "r²SCAN+rVV10", "starting_structure": "a calculated one from the Materials Project"}, "ground_state": {"method": "r²SCAN+rVV10", "program": "our DFT code", "energy_above_hull_meV_per_atom": 18, "magnetic_order": "none"}, "notes_on_the_results": {"notes": ["Charges from +2 to −2 were calculated, in a supercell of 56 atoms whose images lie 11.0 Å apart. There, at one mean-value k-point, away from Γ, VASP relaxed 17 defect structures with PBEsol, and then, with r²SCAN+rVV10, the best at each charge that the defect held. A relaxation stops, often at its first step in the second functional, once it is predicted to gain under 4 meV more in the first or 8 meV in the second, and that gain is counted. One that runs out of steps may have up to 50 meV left. The size correction (after Kumagai and Oba) uses a static permittivity of 10.1 to 16.7 by axis, from our DFT code's perturbation theory with r²SCAN. That functional gives this crystal a direct gap of only 0.50 eV, so the permittivity is a rough one, from a coarse k-mesh that avoids the points of high symmetry. Of three sites it is on the one that is lowest at a charge of 0, by 0.02 and 0.05 eV in PBEsol. Its other charges were started only there, and on another site its levels may differ.", "The band edges are HSE06's, by our DFT code, 0.9 eV apart. Aligned by the mean electrostatic potential, HSE06's valence-band top lies 0.29 eV below r²SCAN+rVV10's, and its conduction-band bottom 0.19 eV above r²SCAN+rVV10's, whose gap is 0.43 eV with the supercell's settings. Unless it is said below, a deep level stays put while those edges move, so its depth changes by that edge's shift.", "The defect's levels aren't settled, since at a charge of +2 the whole cell rearranged. Started from the same rearrangement, the perfect supercell gains nothing that matters in PBEsol, so the rearrangement is the defect's own, and reaches too far for this cell.", "The study goes on without counting those runs of the defect, so none of the numbers below is settled. That leaves no calculated state at a charge of +2, though one there may be stable. It may lie far lower, so any formation energy below may be far too high, and any charge beyond those that were calculated is a guess. As the Fermi level rises through the gap, the defect's charge goes from +1 to 0. (+1/0) lies 0.18 eV above the valence-band top and 0.73 eV below the conduction-band bottom: its hole traps itself on a pair of Se that were 4.12 Å apart. That comes from the closed shell's own orbital, counted from the band edge, which avoids the self-interaction that spreads such a carrier. This level moves with that edge, so HSE06's shift is no part of its depth. This study doesn't try the perfect crystal, which may trap a hole as deeply by itself.", "At a charge of 0, it has 3 In at 2.52 to 2.55 Å, where Se had 3 In at 2.63 to 2.66 Å. At a charge of +1 the defect has the trapped hole. It is shared by two Se, which close from 4.12 to 3.29 Å and hold 41% and 37% of its orbital.", "Formation energy, not settled: 0.14 eV with the Fermi level in mid-gap (−0.03 eV at the valence-band top and 0.14 eV at the conduction-band bottom), under the conditions of growth that favour the defect most, with chemical potentials, counted from the elements at 0 K, of −0.81 eV for S and −0.64 eV for Se, in equilibrium with solid In₂Se₃ (structure by analogy) and solid In₂S₃ from the Materials Project. Where the energy is below zero, the defect would form until it had moved the Fermi level. These energies put the crystal 18 meV per atom above its competing phases of other formulas, which is within the functional's error, so it is taken as level with them, which narrows the chemical potentials' range or fixes them.", "At a charge of +1 the defect can capture an electron from the conduction-band bottom, which frees 0.73 eV. Its luminescence isn't settled, since its levels aren't, so these numbers are only for information. The atoms then move, by 7.4 amu^½ Å in mass-weighted distance, and give 0.49 eV to phonons, so the emission peaks at 0.23 eV. Of that relaxation, 0.07 eV is the correction for the cell's size, mostly for the ions' polarisation beyond it. The motion and its forces are only those within the cell. By the forces that set off that motion, the phonons' mean energy is 16 meV, and so the Huang–Rhys factor is 30. That makes the band 0.21 eV wide at half its height in the cold, and 0.38 eV at 300 K. The two states' parabolas cross 0.03 eV up, which is the classical barrier to capture without light. Any error in HSE06's gap passes into these energies.", "At a charge of +2 at least one starting structure didn't settle, or rearranged the whole cell, and is left out.", "These further numbers aren't settled. A state at a charge of +2 isn't counted, since the whole cell rearranged. If it is counted, then by r²SCAN+rVV10's own states, at +2 and 0, without the trapped one, (+2/0) lies 0.09 eV above the valence-band top.", "The remaining notes are on the crystal's structure and ground state.", "In r²SCAN+rVV10, a gap as narrow as this crystal's is often half the real one, or less."]}, "run_times": {"this_property": ["Our DFT code, r²SCAN single point, 2 runs (7 atoms): 6 s (48 k-points) and 22 s (200 k-points) on 4 vCPUs (Intel Xeon).", "Our DFT code, r²SCAN single point with band energies, 3 runs (7 atoms): from 18 s (120 k-points, bands at 16 k-points) to 27 s (120 k-points, bands at 194 k-points) on 4 vCPUs, summing to 69 s.", "Our DFT code, HSE06 single point with band energies (7 atoms, 80 k-points, bands at 1 k-point): 2.5 min on 16 vCPUs (AMD EPYC).", "Our DFT code, r²SCAN DFPT permittivity and Born charges with their ground state (7 atoms, 48 k-points): 6.0 min on 4 vCPUs (Intel Xeon Platinum 8488C).", "Our DFT code, r²SCAN DFPT Γ-point phonons with their ground state (7 atoms, 48 k-points): 37 min on 4 vCPUs (Intel Xeon).", "pydefect, finite-size charge corrections, 17 runs: 2 to 5 s each on 4 vCPUs (AMD EPYC), summing to 41 s.", "Its runs, timed or not, include those on the perfect crystal, and any on an element, but not those behind its hull of competing phases."]}}